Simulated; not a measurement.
{"formula": "CuMnTe3", "space_group": "P-1", "property": "magnetic ground state among collinear orders", "method": {"name": "r²SCAN+rVV10", "program": "dft", "known_error": "On metals of V to Ni other than oxides and halides in our tests, it told rightly whether a magnet has a net moment or is an antiferromagnet in 82 of 96, made strong magnets' net moments 14% too large on average, and gave moments to 13 of 22 that have no magnetic order. Its competing phases and elements may have used any of our builds. Put on one zero, their energies agreed within 0.13 meV per atom in nine of ten, but about one magnetic run in fifty ended in another state."}, "notes": ["The moments are spins alone, and a site's is that within a sphere whose radius is about 0.4 of its atom's shortest bond.", "A label such as Cu1 counts that element's sites, in the structure's order.", "The values with spin–orbit coupling rest on a further run, with no atom moved and the spins started along c. All the others leave it out.", "The polarisation is averaged over about 0.1 eV.", "Moments that are too large can reverse the polarisation's sign, as they do in iron.", "In our tests, without rVV10, r²SCAN made most magnetic metals' net moments too large, a few by over half. A weak moment can be several times too large, and even a large one may not be real."], "caution": "Some of these results are doubtful; see the notes after them.", "structure": {"cell": {"a": 7.043, "b": 8.544, "c": 8.891, "alpha": 86.08, "beta": 79.81, "gamma": 80.92}, "sites": [["Cu", "2i", 0.1728, 0.2683, 0.0878], ["Cu", "2i", 0.3248, 0.9066, 0.7311], ["Mn", "2i", 0.2427, 0.4175, 0.5861], ["Mn", "2i", 0.2493, 0.7412, 0.2403], ["Te", "2i", 0.1121, 0.1319, 0.6174], ["Te", "2i", 0.1319, 0.4533, 0.3066], ["Te", "2i", 0.1709, 0.7362, 0.9489], ["Te", "2i", 0.3485, 0.4179, 0.8646], ["Te", "2i", 0.3817, 0.7097, 0.5169], ["Te", "2i", 0.3938, 0.0219, 0.1543]], "relaxed_in": "r²SCAN+rVV10", "starting_structure": "a calculated one from the Alexandria database"}, "values": {"magnetic_order": "ferromagnetic", "kind_of_order_is_decided_in_this_method": true, "net_moment_μB_per_formula_unit": 3.5, "magnetisation_T": 0.31, "site_moments_μB": {"Cu1": -0.07, "Cu2": -0.09, "Mn1": 3.77, "Mn2": 3.94, "Te2": -0.14, "Te5": -0.14, "Te4": -0.06, "Te1": -0.11, "Te3": -0.04}, "spin_polarisation_at_fermi_level_percent": 89, "with_spin_orbit": {"sizes_of_spin_moments_μB": {"Mn": {"from": 3.78, "to": 3.95}}, "net_spin_moment_μB_per_formula_unit": 3.54}, "without_it_on_the_same_k_points": {"sizes_of_spin_moments_μB": {"Mn": {"from": 3.77, "to": 3.94}}, "net_spin_moment_μB_per_formula_unit": 3.51}, "list_of_orders": [{"order": "parallel spins", "energy_meV_per_magnetic_atom": 0}, {"order": "spins opposed in none of the Mn1–Mn2 pairs at 3.94 Å, none of the Mn1–Mn1 pairs at 4.10 Å, none of the Mn2–Mn2 pairs at 6.34 Å and all of the Mn1–Mn2 pairs at 6.72 Å", "energy_meV_per_magnetic_atom": 24}, {"order": "spins opposed in none of the Mn1–Mn2 pairs at 3.94 Å, none of the Mn1–Mn1 pairs at 4.10 Å, all of the Mn2–Mn2 pairs at 6.34 Å and none of the Mn1–Mn2 pairs at 6.72 Å", "energy_meV_per_magnetic_atom": 40}, {"order": "spins opposed in all of the Mn1–Mn2 pairs at 3.94 Å, all of the Mn1–Mn1 pairs at 4.10 Å, none of the Mn2–Mn2 pairs at 6.34 Å and none of the Mn1–Mn2 pairs at 6.72 Å", "energy_meV_per_magnetic_atom": 80}]}, "ground_state": {"method": "r²SCAN+rVV10", "program": "dft", "energy_above_hull_meV_per_atom": 41}, "notes_on_the_results": {"notes": ["By their coarse meshes of k-points, the list's energies can be several meV off.", "The crystal's relaxation began in space group C2/c with 20 atoms in the primitive cell, and didn't keep that symmetry.", "This is the lowest state found from 39 collinear starts. The list's distances and energies, per Mn, are from rougher runs with fewer k-points, on one structure close to the final one. The list leaves out further states, from +58 up.", "Parallel spins gain 101 meV per Mn by a distortion that changes the crystal's symmetry, to which an opposed order led.", "The minority spin has a gap of 0.11 eV, with the Fermi level within 0.05 eV of its lower edge."]}}